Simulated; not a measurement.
{"formula": "MgZnSe2", "space_group": "Cm", "property": "point defect", "of": {"defect": "Li on Zn's site", "site": ["Zn", "2a", 0.7483, 0, 0.2495]}, "method": {"name": "r²SCAN+rVV10 supercell at one k-point, searched from several starting structures in PBEsol, corrected for its size, and set against HSE06's band edges", "program": "VASP 6.6.1, with our DFT code for the band edges and the permittivity, and pydefect 0.10.1 for the correction", "known_error": "Twenty-four acceptors' levels were 0.26 eV from measured ones on average, and mostly too deep, and localised holes were up to 0.8 eV too deep; formation energies were 0.5 eV off for Schottky and Frenkel pairs, nearly all in halides, and a like calculation of neutral oxygen vacancies was 0.8 eV off."}, "notes": ["The remaining notes are on the crystal's structure and ground state.", "The gap in r²SCAN+rVV10 is typically 20 to 30% too narrow, by our tests."], "caution": "Some of these results are doubtful; see the notes after them.", "structure": {"cell": {"a": 13.558, "b": 4.078, "c": 7.106, "beta": 99.82}, "sites": [["Mg", "2a", 0, 0, 0], ["Mg", "2a", 0.2461, 0, 0.7402], ["Zn", "2a", 0.4944, 0, 0.492], ["Zn", "2a", 0.7483, 0, 0.2495], ["Se", "2a", 0.1913, 0, 0.0683], ["Se", "2a", 0.4371, 0, 0.8005], ["Se", "2a", 0.6781, 0, 0.5452], ["Se", "2a", 0.932, 0, 0.3161]], "relaxed_in": "r²SCAN+rVV10", "starting_structure": "a calculated one from the Alexandria database"}, "values": {"host_band_gap_eV": 3.0, "stable_charges": [0, -1], "further_charges_may_be_stable": true, "transition_levels": [{"charges": "0/-1", "above_valence_band_eV": 0.66, "below_conduction_band_eV": 2.33, "kind": "hole localised at the defect"}], "formation_energy_with_fermi_level_at_valence_band_top_eV": {"0": 0.98, "-1": 1.64}, "formation_energy_with_fermi_level_in_mid_gap_eV": 0.15, "growth_for_these_energies": {"favours_the_defect": "most", "chemical_potentials_from_elements_at_0_K_eV": {"Li": -2.1, "Zn": -1.59}, "in_equilibrium_with": ["the phases into which the crystal would decompose, in its place", "solid MgSe from the Materials Project", "solid Li₂Se from the Materials Project", "solid MgSe₂ from the Materials Project"]}, "unpaired_electrons": {"0": 1, "-1": 0}, "capture_of_a_carrier": {"charge_before": 0, "captures": "electron", "zero_phonon_line_eV": 2.33, "relaxation_energy_eV": 0.47, "mean_phonon_energy_meV": 28, "huang_rhys_factor": 16.9, "classical_barrier_to_nonradiative_capture_eV": 1.84, "emission_peak_if_radiative_eV": 1.86, "emission_width_at_300_K_eV": 0.38}}, "ground_state": {"method": "r²SCAN+rVV10", "program": "our DFT code", "energy_above_hull_meV_per_atom": 26, "magnetic_order": "none"}, "notes_on_the_results": {"notes": ["Charges from +1 to −1 were calculated, in a supercell of 48 atoms whose images lie 10.8 Å apart. There, at one mean-value k-point, away from Γ, VASP relaxed nine defect structures with PBEsol, and then, with r²SCAN+rVV10, the best at each charge that the defect held. A relaxation stops, often at its first step in the second functional, once it is predicted to gain under 4 meV more in the first or 8 meV in the second, and that gain is counted. One that runs out of steps may have up to 50 meV left. The size correction (after Kumagai and Oba) uses a static permittivity of 7.8 to 8.1 by axis. Of two sites it is on the one that is lowest at a charge of −1, by 0.00 eV in PBEsol. Its other charges were started only there, and on another site its levels may differ.", "Aligned by the mean electrostatic potential, HSE06's valence-band top lies 0.34 eV below r²SCAN+rVV10's, and its conduction-band bottom 0.16 eV above r²SCAN+rVV10's, whose gap is 2.49 eV with the supercell's settings. Unless it is said below, a deep level stays put while those edges move, so its depth changes by that edge's shift.", "At the level (0/−1) the hole is localised on a single Se (one with 1 Li, 1 Mg and 2 Zn neighbours). Its energy is taken from the orbital that it empties, in the distorted cell with that orbital filled, since r²SCAN would spread it out, and moves with the valence-band top from r²SCAN to HSE06. It isn't known whether the defect can turn positive, since no starting structure put a second hole into the first one's distortion.", "At a charge of −1, it has 4 Se at 2.49 Å, where Zn had 4 Se at 2.46 Å. At a charge of 0 the defect has the localised hole. 53% of its orbital is on one Se, with 15% in all on two more Se nearby. The first Se's 2 bonds to Zn, of 2.42 Å, lengthen by 0.06 Å, its bond to Li, of 2.49 Å, lengthens by 0.40 Å, and its bond to Mg, of 2.52 Å, lengthens by 0.08 Å. The Se moves 0.26 Å relative to those neighbours.", "These energies put the crystal 26 meV per atom above its competing phases of other formulas, which is within the functional's error, so it is taken as level with them, which narrows the chemical potentials' range or fixes them.", "At a charge of 0 the defect can capture an electron from the conduction-band bottom, which frees 2.33 eV. The atoms then move, by 3.1 amu^½ Å in mass-weighted distance, and give 0.47 eV to phonons, so the emission peaks at 1.86 eV. Of that relaxation, 0.12 eV is the correction for the cell's size, mostly for the ions' polarisation beyond it. The motion and its forces are only those within the cell. By the forces that set off that motion, the phonons' mean energy is 28 meV, and so the Huang–Rhys factor is 17. That makes the band 0.27 eV wide at half its height in the cold, and 0.38 eV at 300 K. The two states' parabolas cross 1.8 eV up, which is the classical barrier to capture without light. Any error in HSE06's gap passes into these energies. Stiff modes rule the phonons' mean energy, so the Huang–Rhys factor is a lower bound. In our tests in GaN, this method's emission peaks were 0.15 to 0.9 eV too low.", "These further numbers aren't settled. A state at a charge of +1 isn't counted, since this method can't put a further, loosely held hole on the same footing as the trapped first one. If it is counted, then by r²SCAN+rVV10's own states, at +1 and −1, without the trapped one, (+1/−1) lies 0.13 eV above the valence-band top.", "With the Fermi level less than 1.35 eV below the conduction-band bottom its energy is below zero, so it would form until it had pushed the Fermi level back.", "Only the nearest neighbours are listed, so longer bonds may be left out. HSE06 often makes so wide a gap too narrow, by a few tenths of an eV or, in the widest, by over 2 eV, so levels may lie further from one edge or both than is given, and one just inside the true gap may be missed. The edges' error also passes into the formation energies of charged states, and of those with a shallow or localised carrier.", "Another form of this crystal is 2 meV per atom lower, so this one may be unstable to a distortion that this supercell can't hold."]}, "run_times": {"this_property": ["Our DFT code, r²SCAN single point, 2 runs (8 atoms): 10 s (60 k-points) and 20 s (225 k-points) on 4 vCPUs (AMD EPYC).", "Our DFT code, r²SCAN single point with band energies, 3 runs (8 atoms): from 9 s (60 k-points, bands at 5 k-points) to 26 s (96 k-points, bands at 4 k-points) on 4 vCPUs, summing to 60 s.", "Our DFT code, HSE06 single point (8 atoms, 64 k-points): 33 s on 16 vCPUs (AMD EPYC).", "Our DFT code, r²SCAN DFPT Γ-point phonons, permittivity and Born charges with their ground state (8 atoms, 80 k-points, further k-points of its own for the field's response): 43 s on 16 vCPUs (AMD EPYC).", "pydefect, finite-size charge corrections, 14 runs: 2 to 3 s each on 4 vCPUs, summing to 33 s.", "Its runs, timed or not, include those on the perfect crystal, and any on an element, but not those behind its hull of competing phases."]}}